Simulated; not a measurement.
{"formula": "YRh3Zn2", "space_group": "P6/mmm", "property": "relaxed structure and formation energy", "method": {"name": "r²SCAN", "program": "dft", "known_error": "On alloys and other crystals with few anions or none in our tests, it missed measured formation enthalpies by 0.05 eV per atom and volumes by 1.5% on average. Its competing phases and elements may have used any of our builds. Put on one zero, their energies agreed within 0.13 meV per atom in nine of ten, but about one magnetic run in fifty ended in another state."}, "notes": ["A learned potential took the relaxation's first steps, and DFT finished it. No distortion of lower symmetry was looked for, except any that an order of spins or orbitals brings, so the crystal may be unstable against one.", "The hull is built from a list of measured and predicted phases of these elements, in the same method. Most of those were relaxed by a learned potential and then loosely by DFT, which in a few left the potential's cell as it was.", "In our tests the cohesive energies of 22 transition metals missed by 0.4 eV per atom on average, and a compound carries its elements' errors in proportion.", "The states at the Fermi level are averaged over about 0.1 eV.", "The formation energy is relative to hcp Y (ferromagnetic in r²SCAN, unlike the real metal; the moments lower that metal by about 40 meV per Y atom), fcc Rh and hcp Zn.", "Our list of phases has no other structure of this formula, so none was compared."], "structure": {"cell": {"a": 5.392, "c": 3.944}, "sites": [["Y", "1a", 0, 0, 0], ["Rh", "3g", 0.5, 0, 0.5], ["Zn", "2c", "1/3", "2/3", 0]], "relaxed_in": "r²SCAN", "before_relaxation": {"source": "a calculated one from the Alexandria database", "space_group": "P6/mmm", "cell": {"a": 5.427, "c": 4.012}, "sites": [["Y", "1a", 0, 0, 0], ["Rh", "3g", 0.5, 0, 0.5], ["Zn", "2c", "1/3", "2/3", 0]]}}, "values": {"formation_energy_eV_per_atom": -0.537, "energy_above_hull_meV_per_atom": 74, "cohesive_energy_eV_per_atom": 4.43, "band_gap_eV": 0.0, "states_at_fermi_level_per_eV_per_atom": 0.57, "unenhanced_sommerfeld_coefficient_mJ_per_K2_per_mol_of_atoms": 1.35, "density_g_per_cm3": 8.83, "volume_Å3_per_atom": 16.55, "magnetic_order": "none", "dimensions_of_bonding": 3, "is_polar": false, "nearest_neighbours_Å": {"Rh–Zn": 2.51, "Y–Zn": 3.11}, "neighbours": {"Y": "6 Zn at 3.11 Å, 12 Rh at 3.34 Å and 2 Y at 3.94 Å", "Rh": "4 Zn at 2.51 Å, 4 Rh at 2.70 Å and 4 Y at 3.34 Å [icosahedron]", "Zn": "6 Rh at 2.51 Å, 3 Y at 3.11 Å and 3 Zn at 3.11 Å"}, "lowest_mixture_of_other_formulas": [{"formula": "Rh3Zn4", "space_group": "R-3", "share_of_atoms": 0.5, "formation_energy_eV_per_atom": -0.451, "structure_is_from": "Alexandria"}, {"formula": "Y2Rh3Zn", "space_group": "R-3m", "share_of_atoms": 0.286, "formation_energy_eV_per_atom": -0.77, "structure_is_by_analogy": true}, {"formula": "YRh2", "space_group": "Fd-3m", "share_of_atoms": 0.214, "formation_energy_eV_per_atom": -0.774, "structure_is_from": "the Materials Project"}], "energy_above_that_mixture_meV_per_atom": 74}, "notes_on_the_results": {"notes": ["No lower state came from starting with parallel or opposed spins."]}, "run_times": {"relaxation_and_ground_state": ["The learned potential PET-MAD, first guess at the structure, which DFT may not use (6 atoms): 12 s on 4 vCPUs (AMD EPYC).", "r²SCAN single point, 11 runs: from 6 s (6 atoms, 441 k-points, light settings) to 19 s (12 atoms, 245 k-points, spin-polarised, light settings) on 4 vCPUs (AMD EPYC), summing to 1.7 min.", "r²SCAN single point, 3 runs (12 atoms, spin-polarised, light settings): from 12 s (245 k-points) to 15 s (240 k-points) on 16 vCPUs (AMD EPYC), summing to 40 s.", "r²SCAN relaxation (6 atoms, 490 k-points, 6 steps): 11 s on 4 vCPUs (AMD EPYC).", "r²SCAN relaxation (6 atoms, 1,053 k-points, 4 steps): 8 s on 16 vCPUs (AMD EPYC).", "r²SCAN single point with band energies (6 atoms, 640 k-points, bands at 185 k-points): 11 s on 4 vCPUs (AMD EPYC).", "Together these used 22 vCPU-minutes."]}}